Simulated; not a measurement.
{"formula": "Sn3O4", "space_group": "P2_1/c", "property": "lattice thermal conductivity", "of": {"temperature_K": 600}, "method": {"name": "the phonons' Boltzmann equation with three-phonon, four-phonon and isotope scattering, and wave-like tunnelling between branches, on forces from r²SCAN+rVV10", "program": "The DFT code, phono3py 4.13 and FourPhonon 1.3, with our own scripts for the force constants", "known_error": "In our test of r²SCAN+rVV10 near 300 K on 14 crystals of layers or chains, and none of molecules, it was typically a factor of 1.4 from the measured value, and mostly too high."}, "notes": ["The conductivity is a mean over directions, for the perfect lattice as it is at 0 K, whether or not that survives to this temperature.", "The force constants were fitted to the forces in 100 randomly displaced supercells, with Born charges found by perturbation theory with r²SCAN.", "Across weak bonds the value is the least sure: in three layered crystals, other random supercells moved it by 11 to 24%, and the ratio of the best direction to the worst by up to 37%.", "The strongest bonds set the cubic forces' share, which says little of a loosely held atom.", "The carriers' medians are weighted by the heat that each mode carries, and that of the free path needn't be the product of the other two. These medians follow whichever modes still carry the heat, so more scattering can raise them.", "The carriers' speed along a direction is only its part that way, and the figures that name no direction are of the mean.", "Branches are counted from the lowest at each wavevector.", "The phonons' mesh has 693 wavevectors, and a listed mode's share of the heat is that of all its equivalent wavevectors together. The modes nearest Γ also stand for the longer waves that the mesh misses, so their shares, and those of the lowest frequencies, depend on the mesh.", "Tunnelling between branches is in the conductivity, and is left out of the shares of the heat and of the medians. Tunnelling isn't calculated again for any figure in grains, with one isotope or without four-phonon scattering.", "The grains' walls are taken to scatter every phonon.", "Wavevectors q are in the reciprocal axes of the conventional cell.", "The values leave out spin–orbit coupling.", "The remaining notes are on the crystal's structure and ground state.", "The gap in r²SCAN+rVV10 is typically 20 to 30% too narrow, by our tests."], "values": {"conductivity_W_per_m_K": 4.1, "conductivity_by_axis_W_per_m_K": {"a": 1.5, "b": 4.7, "c": 6.2}, "isotopically_pure_conductivity_W_per_m_K": 4.2, "conductivity_in_100_nm_grains_W_per_m_K": 2.8, "lattice_thermal_diffusivity_mm2_per_s": 1.7, "isochoric_heat_capacity_MJ_per_m3_K": 2.41, "heat_carriers": {"median_free_path_nm": 38, "median_speed_km_per_s": 2.2, "median_lifetime_ps": 14, "percent_of_heat_capacity_that_carries_half_the_heat": 0.81}, "heat_carriers_along_the_best_direction": {"median_speed_km_per_s": 1.9, "median_lifetime_ps": 13, "percent_of_heat_capacity_that_carries_half_the_heat": 0.6}, "heat_carriers_along_the_worst_direction": {"median_speed_km_per_s": 1.4, "median_lifetime_ps": 36, "percent_of_heat_capacity_that_carries_half_the_heat": 0.12}, "frequency_below_which_heat_is_carried_cm-1": {"50%": 43, "90%": 142}, "percent_of_heat_by_frequency_cm-1": {"0 to 20": 11, "20 to 40": 36, "40 to 60": 26, "60 to 80": 11, "80 to 100": 3, "100 to 120": 2, "120 to 140": 2, "140 to 160": 3, "160 to 180": 1, "180 to 200": 1, "over 200": 5}, "percent_of_heat_by_branch": {"1": 26, "2": 29, "3": 26, "4": 2, "5": 1, "6": 1, "7 to 42": 14}, "modes_that_carry_the_most_heat": [{"branch": 2, "at": "q = (1/7, 1/11, 0)", "equivalent_wavevectors": 4, "frequency_cm-1": 24, "speed_km_per_s": 3.7, "lifetime_ps": 52, "percent_of_heat": 3.2}, {"branch": 3, "at": "q = (0, 0, 1/9)", "equivalent_wavevectors": 2, "frequency_cm-1": 30, "speed_km_per_s": 4.6, "lifetime_ps": 46, "percent_of_heat": 2.7}, {"branch": 1, "at": "q = (1/7, 0, 0)", "equivalent_wavevectors": 2, "frequency_cm-1": 11, "speed_km_per_s": 2.3, "lifetime_ps": 180, "percent_of_heat": 2.3}, {"branch": 3, "at": "q = (0, 1/11, 0)", "equivalent_wavevectors": 2, "frequency_cm-1": 25, "speed_km_per_s": 4.0, "lifetime_ps": 48, "percent_of_heat": 2.0}, {"branch": 3, "at": "q = (1/7, 1/11, 0)", "equivalent_wavevectors": 4, "frequency_cm-1": 32, "speed_km_per_s": 4.0, "lifetime_ps": 22, "percent_of_heat": 1.6}, {"branch": 2, "at": "q = (0, 0, 1/9)", "equivalent_wavevectors": 2, "frequency_cm-1": 22, "speed_km_per_s": 3.3, "lifetime_ps": 50, "percent_of_heat": 1.6}, {"branch": 3, "at": "q = (0, 1/11, 1/9)", "equivalent_wavevectors": 4, "frequency_cm-1": 45, "speed_km_per_s": 4.7, "lifetime_ps": 15, "percent_of_heat": 1.5}, {"branch": 3, "at": "q = (1/7, 0, −1/9)", "equivalent_wavevectors": 2, "frequency_cm-1": 34, "speed_km_per_s": 4.3, "lifetime_ps": 34, "percent_of_heat": 1.5}], "heat_capacity_weighted_anharmonic_linewidth_percent_of_frequency": 2.8, "cubic_forces_at_classical_thermal_displacements_percent_of_harmonic": 23, "four_phonon_percent_of_heat_carrying_phonons_scattering": 9, "tunnelling_percent_of_conductivity": 7}, "structure": {"cell": {"a": 8.142, "b": 4.843, "c": 5.751, "beta": 94.85}, "sites": [["Sn", "2a", 0, 0, 0], ["Sn", "4e", 0.3263, 0.0018, 0.7091], ["O", "4e", 0.0966, 0.1976, 0.7246], ["O", "4e", 0.2313, 0.6803, 0.5027]], "relaxed_in": "r²SCAN+rVV10", "starting_structure": "a calculated one from the Materials Cloud three-dimensional crystals database, as copied in the data set Massive Atomic Diversity"}, "ground_state": {"method": "r²SCAN+rVV10", "program": "dft", "energy_above_hull_meV_per_atom": 25, "magnetic_order": "none"}, "notes_on_the_results": {"notes": ["The conductivity would be 10% higher without four-phonon scattering, and 3% lower in the relaxation-time approximation.", "Our own correction for the longest sound waves, which phono3py's mesh samples poorly, gives 12% of the conductivity.", "A separate calculation of its harmonic spectrum, by frozen waves, found no imaginary mode at its own wavevectors."]}, "run_times": {"this_property": ["Drawing of randomly displaced supercells: 2 s on 4 vCPUs (AMD EPYC).", "r²SCAN+rVV10 single point, 96 runs: from 11 s (42 atoms, 2×2×2 k-mesh) to 67 s (70 atoms, 2×2×2 k-mesh) on 16 vCPUs, summing to 43 min.", "r²SCAN+rVV10 single point, 8 runs (42 atoms, 6 k-points): 31 to 65 s each on 4 vCPUs (AMD EPYC), summing to 5.2 min.", "r²SCAN DFPT permittivity and Born charges with their ground state (14 atoms, 72 k-points, 480-point k-mesh for the field's response in a reduced basis): 3.5 min on 16 vCPUs (Intel Xeon).", "phono3py and FourPhonon, phonon Boltzmann transport with three-phonon scattering and randomly sampled four-phonon processes, after a fit of force constants to given forces (14 atoms, 693 three-phonon q-points): 5.2 min on 16 vCPUs (Intel Xeon).", "Together these used 14 vCPU-hours."]}}